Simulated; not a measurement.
{"step": "cyclo[CCHCHCHCHCH]* → cyclo[CCCHCHCHCH]* + H*", "face": "C54-TiSi₂(111)", "about": "Part of a network of reactions for the thermal atomic layer deposition of TiSi2 on itself. The slab was cut from the crystal at rev-vdW-DF2's lattice (a = 4.805, b = 8.267, c = 8.541 Å), and is 6.9 Å thick, with its lowest 42% of atoms held and Si outermost. In rev-vdW-DF2 it had the lowest surface energy of 26 endings of 9 low-index faces that aren't polar, each in its smallest cell, at chemical potentials midway between those of the film's equilibria with its two neighbouring solids. In rev-vdW-DF2's tests of this slab with Cl, CO and an adatom, a finer k-mesh than the energies' moved an energy of adsorption by up to 0.01 eV (1.1%), a wider cell (where the site was the same) by 0.006 eV (0.5%), and more held layers by 0.04 eV (3.5%), where the percentages are of those energies' mean size. The film is taken to be this form of the crystal, though it may grow in another, or be amorphous.", "method": "Plane-wave PAW DFT in our DFT code. rev-vdW-DF2 made the structures and vibrations, from starts that learned potentials proposed, and r²SCAN+rVV10, optB88-vdW and RPBE are single points on those structures. optB88-vdW is close kin to rev-vdW-DF2, so their agreement shows little, and RPBE has no dispersion, so it binds large fragments too weakly. A star marks what is adsorbed. Each fragment is alone in its cell on a clean face, where a film that grows is crowded and rough. Energies are electronic, with no zero-point energy unless they say so. The slab is Ti24Si48, with its lowest 30 atoms held, in a cell of 1.36 nm² by 25 Å, with a dipole correction. Its k-mesh is 2×2 shifted for structures and 3×3 for energies, which are extrapolated from a Gaussian smearing of 0.2 eV. Each energy had a search for lower electronic states. rev-vdW-DF2's also tested for a magnet, and the other methods have spin only where it found one. Wavenumbers are with the slab held still, so by the reduced mass the stretch of a bond to one of its atoms is too low, by up to about half where that atom is much the lighter. Reactants and products are each at their lowest found, and apart, from runs that aren't among those timed here. Atoms count as bonded within 1.22 times the sum of their covalent radii plus 0.1 Å, and hollows of different stacking aren't told apart.", "search": "The learned potential PET-MAD began 18 scans and 40 guesses with the bonds half made, and refined the lowest, which it also tried at 24 other places. Another learned potential climbed from 32 copies of the lowest tops. DFT tried 4 of the lowest paths, and a lower one may exist. Moves between sites and conformers are taken to be faster than the step. One calculator jumped between all these structures, which is the likely cause of any warning on its trajectory's energy.", "known_errors": ["Against 15 barriers of small molecules on Ru, Rh, Ir and NiAl, derived from measurements (three are those of functionals that match molecular beams, one of them RPBE), the mean absolute error was 0.41 eV (46% of the mean size) in rev-vdW-DF2, 0.50 (55%) in r²SCAN+rVV10, 0.35 (39%) in optB88-vdW and 0.16 (18%) in RPBE. On average rev-vdW-DF2 put the 7 from the gas 0.56 eV (77%) too low, the 5 splittings on the surface 0.29 eV (31%) too low and the 3 recombinations 0.28 eV (22%) too high. In rev-vdW-DF2, 29 differences between them of over 0.2 eV (0.87 on average) were 58% off, and 86% had the right sign. So rev-vdW-DF2 missed our pass mark (0.2 eV and 25%, with differences under 50% off and 85% right in sign). RPBE met it. Trends between faces are barely tested. No measured case had a halogen, a precursor or a large ligand, or was on Mo or a silicide.", "A random 162 steps were searched again on PET-MAD alone, about three times as hard and from another seed. In rev-vdW-DF2 its top was over 0.1 eV lower (about 14% of a typical barrier) in 24, and that much higher in 11. Only 10 of the lower ones were converged saddles that lead to the products, and those were at most 0.5 eV lower.", "As a test of the program alone, VASP made r²SCAN+rVV10 single points on the same structures for 1099 steps of smaller fragments without spin. Its barriers differed from our DFT code's by a mean 0.004 eV (0.6% of their mean size), and by at most 0.03."], "outcome": "The top is a saddle that was converged on DFT's forces, with a negative curvature along its mode. DFT relaxations from its two sides gave the structures before and after it. Those could stop at 0.05 eV/Å, so either may be a shelf and no true minimum.", "top_above_the_reactants_eV": {"rev-vdW-DF2": 1.25, "r²SCAN+rVV10": 1.33, "optB88-vdW": 1.29, "RPBE": 1.28, "range": "0.08 eV, 6% of their mean size (0.08 eV without RPBE)"}, "reaction_energy_eV": {"rev-vdW-DF2": -0.1, "r²SCAN+rVV10": -0.1, "optB88-vdW": -0.1, "RPBE": 0.07, "range": "0.17 eV, of values near zero (0.00 eV without RPBE)", "signs": "differ, but only by RPBE's"}, "rates": {"about": "By transition-state theory, at kT/h over the highest in free energy of the top and the two sides, with no tunnelling, diffusion or count of equivalent paths. Where two fragments meet, a constant is per site, and is to be multiplied by both coverages. The adsorbate's atoms vibrate harmonically on a rigid slab, with imaginary modes and those under 50 cm⁻¹ raised to that, which understates the entropy of what is loosely bound.", "°C": [200, 300, 400], "forward": {"rev-vdW-DF2_zero_point_change_to_the_top_eV": -0.18, "rev-vdW-DF2_prefactor_over_the_top_at_300_°C_per_s": "3.2e+12", "log10_rate_constant_per_s": {"rev-vdW-DF2": [1.1, 3.2, 4.6], "r²SCAN+rVV10": [0.3, 2.5, 4.0], "optB88-vdW": [0.7, 2.8, 4.3], "RPBE": [0.7, 2.8, 4.3], "range": [0.8, 0.7, 0.6], "range_without_RPBE": [0.8, 0.7, 0.6]}}, "backward": {"rev-vdW-DF2_zero_point_change_to_the_top_eV": -0.05, "rev-vdW-DF2_prefactor_over_the_top_at_300_°C_per_s": "1.0e+13", "log10_rate_constant_per_s": {"rev-vdW-DF2": [-0.8, 1.6, 3.4], "r²SCAN+rVV10": [-1.6, 1.0, 2.8], "optB88-vdW": [-1.2, 1.3, 3.1], "RPBE": [0.6, 2.8, 4.3], "range": [2.2, 1.8, 1.5], "range_without_RPBE": [0.8, 0.6, 0.6]}}}, "in_rev-vdW-DF2": {"apart": {"cyclo[CCHCHCHCHCH]*": "C to 1 Si and 1 Ti", "cyclo[CCCHCHCHCH]*": "C to 1 Si and 1 Ti (×2)", "H*": "H to 1 Si and 1 Ti"}, "along_the_path": {"before": {"eV_against_the_top_on_the_structures_mesh": -0.99, "parting_C2–H3_Å": 1.09, "bonded": "C to 1 Si"}, "top": {"eV_against_the_top_on_the_structures_mesh": 0.0, "parting_C2–H3_Å": 1.56, "bonded": "C to 1 Si; C to 1 Si and 1 Ti; H to 1 Si and 1 Ti"}, "after": {"eV_against_the_top_on_the_structures_mesh": -0.74, "parting_C2–H3_Å": 2.73, "bonded": "C to 1 Si and 1 Ti (×2); H to 1 Si and 1 Ti"}}, "at_the_top": {"bonds_to_the_slab_Å": {"C1–Si(s)": [1.9], "C2–Si(s)": [2.16], "C2–Ti(s)": [2.44], "H3–Si(s)": [1.83], "H3–Ti(s)": [1.87]}, "own_bonds_Å": {"C1–C2": 1.43, "C2–C4": 1.42, "C4–C6": 1.39, "C6–C8": 1.4, "C1–C10": 1.4, "C8–C10": 1.4}, "bader_charge_e": -1.3, "bader_charges_e": {"C1": -0.65, "C2": -0.49, "C4": -0.03, "C6": -0.01, "C8": -0.02, "C10": -0.01}, "work_function_eV": {"clean": 4.68, "with_it": 4.25}, "d_band_centre_of_the_bonded_atoms_when_clean_eV": 1.13, "largest_move_of_a_slab_atom_Å": 0.35, "wavenumbers_cm-1": "896i 52 105 133 202 228 267 401 464 608 650 694 720 797 849 924 948 962 1009 1031 1095 1150 1212 1289 1354 1394 1414 1516 1535 3033 3054 3083 3097", "structure_Å": "C1 0.00 0.00 1.56; C2 -0.54 -1.26 1.17; H3 -2.04 -1.35 0.74; C4 -0.49 -2.34 2.09; H5 -0.92 -3.31 1.83; C6 0.14 -2.18 3.33; H7 0.19 -3.02 4.02; C8 0.69 -0.94 3.69; H9 1.18 -0.83 4.65; C10 0.60 0.15 2.81; H11 1.02 1.11 3.10; Si(s) -0.19 1.35 0.24; Ti(s) -1.61 -0.71 -0.96; Si(s) 0.31 -2.18 -0.59; Si(s) -3.31 -2.39 -0.04"}}, "run_times": ["a search for a fragment's poses with the learned potential PET-MAD (83 atoms): 840 s on 16 vCPUs (AMD EPYC).", "a search for a step's saddles with the learned potential PET-MAD (83 atoms): 1,262 s on 16 vCPUs (AMD EPYC).", "rev-vdW-DF2 search for a saddle and its ends in our DFT code, with the learned potential PET-MAD choosing the steps, 2 runs (83 atoms): 348 to 675 s each on 16 vCPUs (AMD EPYC).", "rev-vdW-DF2 relaxation of a slab in our DFT code (72 atoms): 25 s on 16 vCPUs (AMD EPYC).", "rev-vdW-DF2 single point on a slab in our DFT code, with a search for lower electronic states, 3 runs (72 to 83 atoms): 14 to 274 s each on 16 vCPUs (AMD EPYC).", "r²SCAN+rVV10 single point on a slab in our DFT code, with a search for lower electronic states, 2 runs (72 to 83 atoms): 85 to 130 s each on 16 vCPUs (AMD EPYC).", "optB88-vdW single point on a slab in our DFT code, with a search for lower electronic states, 2 runs (72 to 83 atoms): 27 to 33 s each on 16 vCPUs (AMD EPYC).", "RPBE single point on a slab in our DFT code, with a search for lower electronic states, 2 runs (72 to 83 atoms): 19 to 39 s each on 16 vCPUs (AMD EPYC).", "searches for saddles and their ends with a learned potential, and not DFT (83 atoms): 21 s on one shared H100.", "rev-vdW-DF2 force constants of an adsorbate by finite differences in our DFT code, 2 runs (83 atoms): 406 to 749 s each on 16 vCPUs (AMD EPYC)."]}